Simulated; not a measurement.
{"formula": "KPbSCl", "space_group": "R3m", "property": "refractive index and optical absorption", "method": {"name": "r²SCAN+rVV10 by independent particles, moved to HSE06's gap, without excitons, local fields, phonons or spin–orbit coupling", "program": "dft", "known_error": "In our tests on 54 crystals with direct gaps over 1.2 eV, it missed the refractive index measured below the gap by 3% on average, while Abbe numbers were about a quarter too high, and absorption near the edge was often only half the measured."}, "notes": ["If p, d or f levels of Pb form a band edge, spin–orbit coupling mixes them, which can brighten a weak or forbidden transition, though not one that parity forbids.", "The onsets share the error of HSE06's gap. In our tests on ten halides of Tl or Pb, HSE06 without spin–orbit coupling missed the measured gap by 0.3 eV on average, either way.", "In our tests on five halides of Tl or Pb, HSE06's gap with the coupling was 0.4 to 1.0 eV narrower than the measured one.", "Coordinates of k are in the reciprocal axes of the conventional cell.", "The remaining notes are on the crystal's structure and ground state.", "Without spin–orbit coupling, the gap in r²SCAN+rVV10 of a halide of Tl or Pb is typically about 10% too narrow.", "With spin–orbit coupling a gap in r²SCAN+rVV10 is usually too narrow, so it needn't be nearer the real one than the gap without."], "caution": "Some of these results are doubtful; see the notes after them.", "values": {"refractive_index_at_long_wavelengths": 2.18, "electronic_permittivity": 4.75, "refractive_index_at_589_nm": 2.29, "refractive_index_at_589_nm_by_polarisation": {"across c": 2.35, "along c": 2.18}, "birefringence_at_long_wavelengths": 0.127, "birefringence_at_589_nm": 0.161, "abbe_number": 14, "onset_of_direct_absorption_at_1_per_μm_eV": 3.24, "onset_above_band_gap_eV": 0.18, "onset_of_direct_absorption_at_10_per_μm_eV": 3.92, "direct_absorption_at_589_nm_per_μm": 0, "efficiency_of_an_ideal_solar_cell_0.5_μm_thick_by_direct_absorption_percent": 2.3}, "structure": {"cell": {"a": 4.22, "c": 22.388}, "sites": [["K", "3a", 0, 0, 0], ["Pb", "3a", 0, 0, 0.4899], ["S", "3a", 0, 0, 0.7589], ["Cl", "3a", 0, 0, 0.2502]], "relaxed_in": "r²SCAN+rVV10", "starting_structure": "a calculated one from the Alexandria database"}, "ground_state": {"method": "r²SCAN+rVV10", "program": "dft", "energy_above_hull_meV_per_atom": 76, "magnetic_order": "none"}, "notes_on_the_results": {"notes": ["Every transition is moved up by 0.45 eV, which makes the least direct gap 3.21 eV, as in HSE06. The band gap in HSE06 is 3.06 eV, and without phonons nothing is absorbed between the two.", "The transition across r²SCAN+rVV10's least direct gap, at the zone-boundary point k = (0, 0, 1.5), is weak: its Kane energy 2|p|²/m is 0.54 eV, as a mean over polarisations (0.00 across c and 1.6 along c). The first transition at that point whose mean Kane energy is 1 eV or more lies 0.68 eV higher.", "The polarisations' onsets lie close together: their spread, from where one reaches 1 per μm to where all do, is 0.06 eV.", "Up to 10 eV, the mean ε₂, smoothed by 0.1 eV, has peaks of 10 at 5.5 eV, 9.7 at 7.0 eV, 2.3 at 8.4 eV and 2.3 at 9.7 eV.", "Sunlight (AM1.5G) offers 1.6 mA/cm² above the band gap of 3.06 eV, of which a film 500 nm thick on a mirror, with no reflection at its front, absorbs 0.9 by direct transitions. With only the radiative loss of a perfect absorber with that gap, a film's efficiency would be 2.3%.", "Spin–orbit coupling, which is left out, narrows the least direct gap by 0.41 eV, and may move the onsets by as much. A solar cell's efficiency could be far from this one."]}, "run_times": {"this_property": ["HSE06 single point with band energies (4 atoms, 100 k-points, bands at 3 k-points): 23 s on 16 vCPUs (Intel Xeon).", "r²SCAN+rVV10 single point with independent-particle optics (4 atoms, 196 k-points, 40 bands, k·p interpolation between the k-points): 19 s on 4 vCPUs (Intel Xeon).", "r²SCAN+rVV10 single point with independent-particle optics (4 atoms, 196 k-points, 1 k-point for the optics, 10 empty bands): 15 s on 4 vCPUs (Intel Xeon).", "Together these used 8.4 vCPU-minutes."]}}